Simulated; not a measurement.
{"formula": "BaSiAs3", "space_group": "P1", "property": "electric field gradients and quadrupole couplings", "method": {"name": "r²SCAN+rVV10", "program": "dft", "known_error": "In our tests on 74 crystals, 83 quadrupole couplings of various elements lay typically 10% from the measured ones, and within 25% four times in five, though small ones can be far off."}, "notes": ["The gradients are for atoms at rest. Vzz is the tensor's principal value of largest size. A coupling is the size of eQVzz/h, for the isotope's tabulated quadrupole moment Q (Stone, IAEA, INDC(NDS)-0833, 2021). A site's number counts its element's sites in the structure's order."], "caution": "Some of these results are doubtful; see the notes after them.", "structure": {"cell": {"a": 6.516, "b": 6.737, "c": 7.071, "alpha": 82.54, "beta": 64.52, "gamma": 78.77}, "sites": [["Ba", "1a", 0, 0, 0], ["Ba", "1a", 0.2653, 0.3905, 0.3919], ["Si", "1a", 0.5623, 0.2875, 0.8038], ["Si", "1a", 0.6435, 0.7867, 0.7746], ["As", "1a", 0.2172, 0.5178, 0.8771], ["As", "1a", 0.4182, 0.7632, 0.5869], ["As", "1a", 0.4776, 0.0112, 0.0455], ["As", "1a", 0.7395, 0.4763, 0.9341], ["As", "1a", 0.782, 0.2214, 0.4474], ["As", "1a", 0.9717, 0.8887, 0.5025]], "relaxed_in": "r²SCAN+rVV10", "starting_structure": "a calculated one from the Alexandria database"}, "values": {"sites": {"Ba1": {"Vzz_1e21_V_per_m2": 9.74, "asymmetry": 0.81, "isotope": "137Ba", "quadrupole_coupling_size_MHz": 55.6, "highest_NQR_line_MHz": 30.7}, "Ba2": {"Vzz_1e21_V_per_m2": 6.02, "asymmetry": 0.53, "isotope": "137Ba", "quadrupole_coupling_size_MHz": 34.3, "highest_NQR_line_MHz": 17.9}, "Si1": {"Vzz_1e21_V_per_m2": 1.93, "asymmetry": 0.35}, "Si2": {"Vzz_1e21_V_per_m2": -0.83, "asymmetry": 0.61}, "As1": {"Vzz_1e21_V_per_m2": -18.9, "asymmetry": 0.37, "Vzz_axis": "at 59° to its shortest bond (to Si)", "isotope": "75As", "quadrupole_coupling_size_MHz": 142, "highest_NQR_line_MHz": 72.8}, "As2": {"Vzz_1e21_V_per_m2": -24.3, "asymmetry": 0.59, "Vzz_axis": "at 68° to its shortest bond (to Si)", "isotope": "75As", "quadrupole_coupling_size_MHz": 183, "highest_NQR_line_MHz": 96.7}, "As3": {"Vzz_1e21_V_per_m2": -18.9, "asymmetry": 0.43, "Vzz_axis": "at 86° to its shortest bond (to Si)", "isotope": "75As", "quadrupole_coupling_size_MHz": 142, "highest_NQR_line_MHz": 73.0}, "As4": {"Vzz_1e21_V_per_m2": -15.1, "asymmetry": 0.9, "Vzz_axis": "at 70° to its shortest bond (to Si)", "isotope": "75As", "quadrupole_coupling_size_MHz": 114, "highest_NQR_line_MHz": 64.0}, "As5": {"Vzz_1e21_V_per_m2": 19.7, "asymmetry": 0.67, "Vzz_axis": "at 71° to its shortest bond (to Si)", "isotope": "75As", "quadrupole_coupling_size_MHz": 148, "highest_NQR_line_MHz": 79.3}, "As6": {"Vzz_1e21_V_per_m2": -16.8, "asymmetry": 0.35, "Vzz_axis": "at 51° to its shortest bond (to Si)", "isotope": "75As", "quadrupole_coupling_size_MHz": 126, "highest_NQR_line_MHz": 64.5}}}, "ground_state": {"method": "r²SCAN+rVV10", "program": "dft", "energy_above_hull_meV_per_atom": 101, "magnetic_order": "none"}, "notes_on_the_results": {"notes": ["By Löwdin's projections, As1's p orbital along the axis of Vzz holds 1.39 electrons, and the two across it 1.05 each on average; As2's p orbital along the axis of Vzz holds 1.43 electrons, and the two across it 1.01 each on average; As5's p orbital along the axis of Vzz holds 0.96 electrons, and the two across it 1.31 each on average. These counts move charge from anions to cations, so they compare only between sites with like neighbours, and to about 0.03 electron. In our tests such counts followed large changes of a gradient, but not always those of about 10%.", "At Ba1, Ba2, Si1 and Si2, a coarser mesh of k-points may change the gradient by up to a quarter, or by 0.04 × 10²¹ V/m² where it is small.", "Where the asymmetry is near 1, Vzz's sign and axis say little."]}, "run_times": {"this_property": ["r²SCAN+rVV10 single point with electric field gradients, 2 runs (10 atoms): 69 s (720 k-points) and 1.9 min (1,560 k-points) on 16 vCPUs (AMD EPYC).", "r²SCAN+rVV10 single point (10 atoms, 336 k-points): 40 s on 16 vCPUs (AMD EPYC).", "Together these used 60 vCPU-minutes."]}}